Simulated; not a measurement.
{"formula": "C16H15BrN2O", "space_group": "P-1", "property": "effective masses", "method": {"name": "r²SCAN+rVV10 without spin–orbit coupling or phonons, as the bare bands' conductivity masses, averaged over each edge's carriers at 300 K", "program": "The DFT code and BoltzTraP2 26.3.1"}, "notes": ["A carrier's mass is the harmonic mean over directions.", "The distance to the next band is the least at one k-point, among the states within 0.1 eV of the edge.", "A density-of-states mass gives the effective density of states at 300 K, and can lie under the conductivity mass where a band isn't parabolic.", "Values are capped at 50 mₑ. A heavier mass is only rough, and the interpolation's noise can make it far too light.", "Coordinates of k are in the reciprocal axes of the conventional cell.", "The remaining notes are on the crystal's structure and ground state.", "In a crystal of molecules, the gap in r²SCAN+rVV10 was typically 35 to 45% narrower than by G₀W₀ in our tests."], "caution": "Some of these results are doubtful; see the notes after them.", "structure": {"cell": {"a": 6.8, "b": 9.729, "c": 11.408, "alpha": 66.68, "beta": 89.29, "gamma": 87.15}, "sites": [["C", "2i", -0.0104, 0.0478, 0.2992], ["C", "2i", 0.017, 0.2882, 0.4577], ["C", "2i", 0.0284, 0.1039, 0.6714], ["C", "2i", 0.0191, 0.4776, 0.2349], ["C", "2i", 0.0562, 0.8308, 0.2502], ["C", "2i", 0.0941, 0.1345, 0.1919], ["C", "2i", 0.1145, 0.551, 0.1208], ["C", "2i", 0.1231, 0.379, 0.3425], ["C", "2i", 0.1593, 0.9163, 0.142], ["C", "2i", 0.1783, 0.0669, 0.1155], ["C", "2i", 0.3174, 0.5234, 0.114], ["C", "2i", 0.3279, 0.3528, 0.336], ["C", "2i", 0.3444, 0.2143, 0.567], ["C", "2i", 0.373, 0.3393, 0.6138], ["C", "2i", 0.4236, 0.426, 0.2191], ["C", "2i", 0.4492, 0.0692, 0.6553], ["H", "2i", 0.0444, 0.7121, 0.2744], ["H", "2i", 0.0333, 0.6278, 0.0379], ["H", "2i", 0.0762, 0.9022, 0.639], ["H", "2i", 0.1383, 0.5057, 0.7567], ["H", "2i", 0.1127, 0.2519, 0.17], ["H", "2i", 0.2256, 0.8655, 0.081], ["H", "2i", 0.3041, 0.4457, 0.5489], ["H", "2i", 0.3085, 0.3101, 0.7081], ["H", "2i", 0.4047, 0.0387, 0.7542], ["H", "2i", 0.3931, 0.5799, 0.0248], ["H", "2i", 0.4224, 0.978, 0.6257], ["H", "2i", 0.3932, 0.9133, 0.351], ["H", "2i", 0.4195, 0.5962, 0.7869], ["H", "2i", 0.4248, 0.7446, 0.5613], ["H", "2i", 0.5303, 0.3529, 0.6211], ["O", "2i", 0.1652, 0.7111, 0.5385], ["N", "2i", 0.1298, 0.1938, 0.5583], ["N", "2i", 0.4258, 0.2518, 0.4399], ["Br", "2i", 0.3329, 0.1836, 0.9745]], "relaxed_in": "r²SCAN+rVV10", "starting_structure": "a measured one from the Crystallography Open Database"}, "values": {"electron_mass_mₑ": 8.7, "electron_masses_by_direction_mₑ": {"at 13° from [11−1]": 4.9, "at 20° from the normal to the bc plane": 8.6, "at 17° from [1−1−1]": 41}, "electron_density_of_states_mass_mₑ": 7.5, "effective_density_of_conduction_states_at_300_K_per_cm3": 5.1e+20, "conduction_bottom_at": "near k = (0.03, −0.33, 0.24)", "distance_to_the_next_conduction_band_eV": 0.01, "hole_mass_mₑ": 6.2, "hole_masses_by_direction_mₑ": {"at 21° from [1−11]": 2.6, "at 3° from b": 12, "at 31° from [11−1]": "over 50"}, "hole_density_of_states_mass_mₑ": 7.3, "effective_density_of_valence_states_at_300_K_per_cm3": 4.9e+20, "valence_top_at": "zone-boundary point k = (0.5, 0.5, 0)", "distance_to_the_next_valence_band_eV": 0.02}, "ground_state": {"method": "r²SCAN+rVV10", "program": "dft", "energy_above_hull_meV_per_atom": 202, "magnetic_order": "none"}, "notes_on_the_results": {"notes": ["Holes, whose edge lies at the zone-boundary point k = (0.5, 0.5, 0): 2.64 mₑ at 21° from [1−11], 11.7 at 3° from b and 62 at 31° from [11−1], with a harmonic mean of 6.25. Their density-of-states mass, with all bands and valleys, is 7.29 mₑ. At the edge's own wavevector, the next band lies 0.24 eV lower. Among the states within 0.1 eV of the edge, that vertical distance falls to about 0.02 eV.", "HSE06 puts the conduction bottom at zone-boundary point k = (0, 0.5, 0), so the electrons' masses may differ from these."], "on_the_method": {"known_error": "We have no test on crystals of molecules or on bands as narrow as its electrons' and holes', whose masses depend strongly on the functional, and whose real carriers often hop as small polarons."}}, "run_times": {"this_property": ["r²SCAN+rVV10 single point with band energies, 6 runs (70 atoms, 18 k-points): from 17 s (bands at 1 k-point) to 2.4 min (bands at 320 k-points) on 16 vCPUs (Intel Xeon), summing to 7.5 min.", "BoltzTraP2, band interpolation and Boltzmann transport (70 atoms, 4 bands, 364 irreducible k-points): 3 s on 4 vCPUs (AMD EPYC).", "Together these used 2.0 vCPU-hours."]}}